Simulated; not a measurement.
{"formula": "BaNi6Ga12", "space_group": "R-3m", "property": "electric field gradients and quadrupole couplings", "method": {"name": "r²SCAN", "program": "our DFT code", "known_error": "In our tests on 74 crystals, 83 quadrupole couplings of various elements lay typically 10% from the measured ones, and within 25% four times in five, though small ones can be far off."}, "notes": ["The gradients are for atoms at rest. Vzz is the tensor's principal value of largest size. A coupling is the size of eQVzz/h, for the isotope's tabulated quadrupole moment Q (Stone, IAEA, INDC(NDS)-0833, 2021). A site's number counts its element's sites in the structure's order.", "The gradient at Ni is less sure than the known error says. In our repeats of gradients over 0.3 × 10²¹ V/m² that passed our other checks, our DFT code's and VASP's sizes differed by over a quarter at 17 of 48 sites of Ni and 12 of 44 of Ir, against 4% of all others."], "caution": "Some of these results are doubtful; see the notes after them.", "structure": {"cell": {"a": 10.972, "c": 8.49}, "sites": [["Ba", "3a", 0, 0, 0], ["Ni", "18h", 0.1399, 0.8601, 0.5888], ["Ga", "18g", 0.381, 0, 0.5], ["Ga", "18h", 0.0888, 0.9112, 0.3337]], "relaxed_in": "r²SCAN", "starting_structure": "a calculated one from the Alexandria database"}, "values": {"sites": {"Ba": {"Vzz_1e21_V_per_m2": 3.05, "asymmetry": 0.0, "isotope": "137Ba", "quadrupole_coupling_size_MHz": 17.4, "highest_NQR_line_MHz": 8.69}, "Ni": {"Vzz_1e21_V_per_m2": -1.08, "asymmetry": 0.72, "isotope": "61Ni", "quadrupole_coupling_size_MHz": 4.23, "highest_NQR_line_MHz": 2.29}, "Ga1": {"Vzz_1e21_V_per_m2": 3.6, "asymmetry": 0.81, "Vzz_axis": "at right angles to c", "isotope": "69Ga", "quadrupole_coupling_size_MHz": 14.9, "highest_NQR_line_MHz": 8.21}, "Ga2": {"Vzz_1e21_V_per_m2": -6.54, "asymmetry": 0.96, "Vzz_axis": "at right angles to c", "isotope": "69Ga", "quadrupole_coupling_size_MHz": 27.1, "highest_NQR_line_MHz": 15.5}}}, "ground_state": {"method": "r²SCAN", "program": "our DFT code", "energy_above_hull_meV_per_atom": 96, "magnetic_order": "none"}, "notes_on_the_results": {"notes": ["By Löwdin's projections, Ga1's p orbital along the axis of Vzz holds 0.70 electrons, and the two across it 0.77 each on average; Ga2's p orbital along the axis of Vzz holds 0.79 electrons, and the two across it 0.67 each on average. These counts move charge from anions to cations, so they compare only between sites with like neighbours, and to about 0.03 electron. In our tests an imbalance of under 0.2 electron followed the gradient poorly.", "At Ba and Ni, a coarser mesh of k-points may change the gradient by up to a quarter, or by 0.04 × 10²¹ V/m² where it is small.", "Where the asymmetry is near 1, Vzz's sign and axis say little."]}, "run_times": {"this_property": ["Our DFT code, r²SCAN single point with electric field gradients, 2 runs (19 atoms): 22 s (9×9×9 k-mesh) and 24 s (7×7×7 k-mesh) on 16 vCPUs.", "Our DFT code, r²SCAN single point (19 atoms, 7×7×7 k-mesh): 40 s on 16 vCPUs (Intel Xeon).", "Together these used 23 vCPU-minutes."]}}